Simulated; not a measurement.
{"formula": "SnBS3", "space_group": "P2_1/c", "property": "Seebeck coefficient against doping and temperature", "of": {"carriers": "electrons"}, "method": {"name": "Boltzmann equation at a constant relaxation time, on HSE06's bands with spin–orbit coupling, as our own script fitted them to its levels and r²SCAN's", "program": "The DFT code and BoltzTraP2 26.3.1", "known_error": "In our only tests with gaps over 1 eV in r²SCAN, on three oxides and TiCoSb, whose gaps reach 2.2 eV, it fell short of all 14 measured coefficients, typically by a third. Our checks add no k-points between the lines that a note describes, so a value can occasionally be off by several times what they show, above all where many bands cross near an edge, as in a supercell."}, "notes": ["Each mass is that of one parabolic band with as many electrons and the same conductivity or Seebeck coefficient.", "The values without an axis are for grains of all orientations side by side. In so low a symmetry the axes are the conductivity's principal ones, which are found anew at each doping and temperature.", "While one sign of carrier conducts, the coefficient depends on how the relaxation time changes with energy, and not on its length. The second set of values has scattering in proportion to the density of states, which in doped crystals missed measurements by more, nearly always falling short, and sometimes had the wrong sign.", "The highest power factor is sought among the dopings of 10¹⁷ to 10²¹ per cm³ that give the coefficient the carriers' own sign, and leave the Fermi level within 0.5 eV of the gap.", "Doping only moves the Fermi level in the static crystal's bands, which is crude at 10²¹ per cm³. Phonon drag and polarons are left out, and whether the crystal can be so doped or so heated isn't calculated.", "The remaining notes are on the crystal's structure and ground state.", "The gap in r²SCAN+rVV10 is typically 20 to 30% too narrow, by our tests."], "values": {"net_doping_per_cm3": [1e+18, 1e+19, 1e+20, 1e+21], "seebeck_coefficient_microvolt_per_K": {"300 K": [-492, -297, -125, -40], "600 K": [-590, -393, -206, -68], "900 K": [-648, -451, -258, -95]}, "seebeck_coefficient_with_scattering_by_density_of_states_microvolt_per_K": {"300 K": [-442, -250, -85, -7], "600 K": [-530, -332, -145, -19], "900 K": [-581, -383, -190, -38]}, "seebeck_coefficient_by_axis_microvolt_per_K": {"best conducting": {"300 K": [-491, -297, -127, -50], "600 K": [-598, -401, -216, -81], "900 K": [-662, -464, -273, -108]}, "second": {"300 K": [-492, -296, -120, -17], "600 K": [-577, -379, -189, -38], "900 K": [-625, -427, -232, -60]}, "third": {"300 K": [-508, -312, -130, -21], "600 K": [-586, -388, -195, -46], "900 K": [-633, -435, -240, -75]}}, "conductivity_over_relaxation_time_1e18_per_ohm_m_s": {"300 K": [0.06, 0.59, 5.6, 40], "600 K": [0.053, 0.53, 5.1, 37], "900 K": [0.046, 0.46, 4.4, 33]}, "conductivity_over_relaxation_time_by_axis_1e18_per_ohm_m_s": {"best conducting": {"300 K": [0.1, 1.0, 9.6, 82], "600 K": [0.094, 0.94, 9.1, 77], "900 K": [0.086, 0.86, 8.4, 70]}, "second": {"300 K": [0.065, 0.64, 6.0, 31], "600 K": [0.055, 0.54, 5.1, 27], "900 K": [0.043, 0.43, 4.1, 24]}, "third": {"300 K": [0.012, 0.12, 1.2, 6.4], "600 K": [0.011, 0.11, 1.1, 6.0], "900 K": [0.0093, 0.092, 0.88, 5.4]}}, "fermi_level_above_the_conduction_band_bottom_eV": {"300 K": [-0.08, -0.02, 0.07, 0.27], "600 K": [-0.23, -0.11, 0.03, 0.26], "900 K": [-0.4, -0.22, -0.03, 0.24]}, "conductivity_mass_in_electron_masses": {"300 K": [0.47, 0.48, 0.5, 0.71], "600 K": [0.53, 0.53, 0.55, 0.77], "900 K": [0.61, 0.61, 0.64, 0.85]}, "seebeck_mass_in_electron_masses": {"300 K": [0.99, 1.0, 1.0, 1.3], "600 K": [1.1, 1.1, 1.1, 1.2], "900 K": [1.1, 1.1, 1.1, 1.1]}, "highest_power_factor_over_relaxation_time_1e10_W_per_m_K2_s": {"300 K": 8.7, "600 K": 24, "900 K": 38}, "doping_at_that_power_factor_per_cm3": {"300 K": 9e+19, "600 K": 3e+20, "900 K": 4e+20}, "seebeck_coefficient_at_that_power_factor_microvolt_per_K": {"300 K": -132, "600 K": -135, "900 K": -160}, "gap_of_these_bands_eV": 2.37}, "structure": {"cell": {"a": 7.852, "b": 6.329, "c": 10.783, "beta": 128.55}, "sites": [["Sn", "4e", 0.1361, 0.2428, 0.2015], ["B", "4e", 0.41, 0.6543, 0.4139], ["S", "4e", 0.1252, 0.6773, 0.219], ["S", "4e", 0.4109, 0.0982, 0.5186], ["S", "4e", 0.4252, 0.5637, 0.5926]], "relaxed_in": "r²SCAN+rVV10", "starting_structure": "a calculated one from the Alexandria database"}, "ground_state": {"method": "r²SCAN+rVV10", "program": "dft", "energy_above_hull_meV_per_atom": 114, "magnetic_order": "none"}, "notes_on_the_results": {"notes": ["The bands are r²SCAN's, corrected by a fit to HSE06's own levels at 36 k-points. Near the edges the fit misses a point that is left out of it by about 3 meV, on average.", "The bands have a gap of 2.37 eV, against a gap of 1.96 eV in r²SCAN with spin–orbit coupling.", "Within 0.3 eV of their bottom, the conduction bands have minima at a point near k = (0.5, 0.47, 0) (2 valleys) and at the zone-boundary point k = (0, 0.5, 0) (one valley, 0.23 eV higher). Here k is in the reciprocal axes of the conventional cell. Valleys with a barrier of under 15 meV between them count as one. Where two bands cross, the interpolation can make the crossing look like a valley.", "The sums count the calculated bands' states within 1.2 eV of the band edges, with BoltzTraP2's limit on the Fermi function's argument (fd._FD_XMAX) set to 60. For the second set, our script finds the mean squared velocity at each energy in bins of 0.005 meV, on up to eight randomly shifted k-meshes.", "BoltzTraP2 interpolated the bands from 1,316 k-points that symmetry leaves distinct, and misses further points near the edges by about 2 meV. The crystal's lattice planes lie up to 8.4 Å apart, so each k-point near a band edge was put on a line of 12 across the zone, at right angles to those planes. As a check, the sums were repeated with lines of half as many, and with a Fourier series that is smoother from one line to the next, each time with other random shifts. That changes the given tables of Seebeck coefficients and conductivities by 2% or less, with a coefficient's size taken as at least 86 μV/K and at most 500."]}, "run_times": {"this_property": ["r²SCAN single point (20 atoms, 24 k-points): 11 s on 4 vCPUs (AMD EPYC).", "r²SCAN single point (20 atoms, 90 k-points): 8 s on 16 vCPUs (AMD EPYC).", "r²SCAN single point with band energies, 4 runs (20 atoms, 24 k-points): from 8 s (bands at 21 k-points) to 10 s (bands at 40 k-points) on 16 vCPUs (AMD EPYC), summing to 36 s.", "r²SCAN single point with band energies, 2 runs (20 atoms, 24 k-points): 12 s (bands at 8 k-points) and 16 s (bands at 15 k-points) on 4 vCPUs (AMD EPYC).", "r²SCAN+SOC single point with band energies, 12 runs (20 atoms, 24 k-points): from 7 s (bands at 6 k-points) to 1.9 min (bands at 83 k-points) on 16 vCPUs, summing to 10 min.", "Gaussian-process model of a hybrid's correction to the bands, 3 runs: 4 to 5 s each on 4 vCPUs (Intel Xeon), summing to 13 s.", "HSE06+SOC single point with band energies, 2 runs (20 atoms, 12 k-points, light settings): 91 s (bands at 12 k-points) and 2.3 min (bands at 18 k-points) on 32 vCPUs.", "r²SCAN+SOC single point with band energies, 9 runs (20 atoms, 24 k-points): from 59 s to 6.5 min (both of those: bands at 93 k-points) on 16 vCPUs (Intel Xeon), summing to 34 min.", "BoltzTraP2, band interpolation and Boltzmann transport, 3 runs (20 atoms, 14 bands): from 26 s (1,316 irreducible k-points) to 64 s (1,102 irreducible k-points) on 4 vCPUs (AMD EPYC), summing to 2.3 min.", "BoltzTraP2, band interpolation and search for valleys (20 atoms, 14 bands, 486 irreducible k-points): 18 s on 4 vCPUs (AMD EPYC).", "Together these used 14 vCPU-hours."]}}